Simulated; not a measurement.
{"formula": "Cs2NaCuF6", "space_group": "Fm-3m", "property": "magnetic ground state among collinear orders", "method": {"name": "r²SCAN", "program": "dft", "known_error": "On insulators without a U in our tests, it told rightly whether a magnet has a net moment or is an antiferromagnet in 124 of 135, missed measured ordered moments by 0.4 μB on average, and gave an order to 9 of 22 that really have none. Its competing phases and elements may have used any of our builds. Put on one zero, their energies agreed within 0.13 meV per atom in nine of ten, but about one magnetic run in fifty ended in another state."}, "notes": ["The moments are spins alone, and a site's is that within a sphere whose radius is about 0.4 of its atom's shortest bond."], "caution": "Some of these results are doubtful; see the notes after them.", "values": {"magnetic_order": "antiferromagnetic", "kind_of_order_is_decided_in_this_method": true, "net_moment_μB_per_formula_unit": 0.0, "site_moments_μB": {"Cu": [1.21, -1.21], "F": [0.13, -0.13]}, "list_of_orders": [{"order": "the ground state's order (spins opposed in 2/3 of the Cu–Cu pairs at 6.12 Å)", "energy_meV_per_magnetic_atom": -2.0}, {"order": "spins opposed in half of the Cu–Cu pairs at 6.12 Å", "energy_meV_per_magnetic_atom": -1.5}, {"order": "parallel spins", "energy_meV_per_magnetic_atom": 0}, {"order": "no moments", "energy_meV_per_magnetic_atom": 1167}]}, "structure": {"cell": {"a": 8.654}, "sites": [["Cs", "8c", 0.25, 0.25, 0.25], ["Na", "4a", 0, 0, 0], ["Cu", "4b", 0.5, 0.5, 0.5], ["F", "24e", 0.2786, 0, 0]], "relaxed_in": "r²SCAN", "starting_structure": "a calculated one from the Alexandria database"}, "ground_state": {"method": "r²SCAN", "program": "dft", "energy_above_hull_meV_per_atom": 0}, "notes_on_the_results": {"notes": ["By their coarse meshes of k-points, the list's energies can be several meV off.", "Spins are opposed in 2/3 of the Cu–Cu pairs at 6.12 Å and in none at 8.65 Å. The spins form alternating (100) layers, 4.3 Å apart. With its spins parallel, the net moment is 2.00 μB per formula unit, which counts the spin outside the spheres too.", "This is the lowest state found from four collinear starts. The list's distances and energies, per Cu, are from rougher runs with fewer k-points, on the structure relaxed from parallel spins. With the full k-points, and relaxed only where that promised a gain, this state lies 2.0 meV per Cu below parallel spins. Relaxing this order promised next to no gain, so its structure is the one to which the parallel start relaxed. In the list, the state at +1167 is a metal.", "Without a U, the gap in r²SCAN of a compound with moments on an open d shell can be several times too narrow."]}}